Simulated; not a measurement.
{"fragment": "H", "formula": "H", "covered_by": "O*, 4 in the cell, or 3.9 a nm²", "face": "Ru(0001)", "about": "Part of a network of reactions for the thermal atomic layer deposition of Ru on itself. The slab was cut from the crystal at rev-vdW-DF2's lattice (a = 2.711, c = 4.276 Å), and is 6.4 Å thick, with its lowest 50% of atoms held. In rev-vdW-DF2's tests of this slab with Cl, CO and an adatom, a finer k-mesh than the energies' moved an energy of adsorption by up to 0.01 eV (0.5%), a wider cell (where the site was the same) by 0.01 eV (0.6%), and more held layers by 0.07 eV (3.3%), where the percentages are of those energies' mean size.", "method": "Plane-wave PAW DFT in our DFT code. rev-vdW-DF2 made the structures and vibrations, from starts that learned potentials proposed, and r²SCAN+rVV10, optB88-vdW and RPBE are single points on those structures. optB88-vdW is close kin to rev-vdW-DF2, so their agreement shows little. RPBE has no dispersion, so it binds large fragments too weakly, to the slab and to each other. A star marks what is adsorbed. Energies are electronic, with no zero-point energy unless they say so. PET-MAD ran with D3 dispersion. The slab is Ru64, with its lowest 32 atoms held, in a cell of 1.02 nm² by 20 Å, with a dipole correction. Its k-mesh is 2×2 shifted for structures and 3×3 shifted for energies, which are extrapolated from a Gaussian smearing of 0.2 eV. Each energy had a search for lower electronic states. rev-vdW-DF2's also tested for a magnet, and the other methods have spin only where it found one. In a bond or a structure the slab's atoms are marked (s) and the layer's (l), and z is from the slab's highest atom under the layer alone. Atoms count as bonded within 1.22 times the sum of their covalent radii plus 0.1 Å, and hollows of different stacking aren't told apart. Wavenumbers are with the slab held still, so by the reduced mass the stretch of a bond to one of its atoms is too low, by up to about half where that atom is much the lighter. The layer is held still too, so the stretch of a heavy atom's bond to one of its light atoms can be several times too low. The layer's copies are spectators, and whatever the equation names is added to them. Every structure has that same count, which stay whole on the slab but are arranged anew, and its energy is taken against the layer alone, as its own search arranged it, which needn't be the lowest way. What is added can squeeze the spectators into the rest of a small cell, which can cost more than on a wide face at this coverage. Only a metal atom that is added, bare or in a complex, may bond to spectators, and not if one of its ligands is their like. Any other bond to one counts as another species, and so as another step. Whether such a layer would form, or last at a process's temperature, isn't tested here.", "the_layer_alone_in_rev-vdW-DF2": {"copies_by_their_bonds": {"O to 3 Ru": 4}}, "known_errors": ["Against 9 binding energies of H, O and small molecules on Ru, Rh and Ir, derived from measurements, the mean absolute error was 0.33 eV (29% of the mean size) in rev-vdW-DF2, 0.49 (43%) in r²SCAN+rVV10, 0.33 (29%) in optB88-vdW and 0.29 (25%) in RPBE. In rev-vdW-DF2, all of them were too strong. RPBE's error is mostly that of NH₃ and two alkanes, which it binds too weakly or not at all. In rev-vdW-DF2, 7 differences between them of over 0.2 eV (0.61 on average) were 25% off, and 100% had the right sign. So rev-vdW-DF2 missed our pass mark (0.2 eV and 25%, with differences under 50% off and 85% right in sign). Trends between faces are barely tested. No measured case had a halogen, a precursor or a large ligand, or was on Mo or a compound.", "That check is of clean faces. Among spectators only two values were checked, water's binding among O on Ru and CO's barrier to burning among O on Rh (with 0.44 of a layer, against the measured 0.5), and the mean absolute error was 0.18 eV (20% of the mean size) in rev-vdW-DF2, 0.33 (37%) in r²SCAN+rVV10, 0.18 (21%) in optB88-vdW and 0.27 (30%) in RPBE. These are too few for a pass.", "A lower arrangement may exist. A fragment that is no step's reactant has seldom had such a start.", "Of 161 random states and tops on covered faces, a search twice as long from another seed found one lower by over 0.1 eV for 29 (18%), by 1.12 eV at most, and only a higher one for 25. It found one for 1 of the 2 that had none.", "In 14 random cases with no spin in the narrower cells, VASP's r²SCAN+rVV10 gave the saddles' heights over their two ends within 0.008 eV of this program's on average (1.0% of their mean size), and 0.04 eV at worst."], "search": "The learned potential PET-MAD relaxed 56 starts, and then 32 changes to the lowest. Another learned potential relaxed the lowest again. DFT relaxed 4 of the proposed structures.", "reaction": "0.5 H2(g) → H*", "its_energy_eV": {"covered": {"rev-vdW-DF2": -0.35, "r²SCAN+rVV10": -0.44, "optB88-vdW": -0.28, "RPBE": -0.19, "range": "0.25 eV, 79% of their mean size (0.16 eV without RPBE)", "signs": "agree"}, "clean": {"rev-vdW-DF2": -0.62, "r²SCAN+rVV10": -0.73, "optB88-vdW": -0.56, "RPBE": -0.47}}, "rise_from_the_clean_face_eV": {"rev-vdW-DF2": 0.27, "r²SCAN+rVV10": 0.29, "optB88-vdW": 0.27, "RPBE": 0.29, "range": "0.02 eV, 7% of their mean size (0.02 eV without RPBE)", "signs": "agree"}, "in_rev-vdW-DF2": {"bonded": "H to 3 Ru", "bonded_on_the_clean_face": "H to 3 Ru", "bonds_to_the_slab_Å": {"H1–Ru(s)": [1.88, 1.88, 1.9]}, "bader_charge_e": -0.21, "work_function_eV": {"the_layer_alone": 5.46, "with_it": 5.49}, "wavenumbers_cm-1": "733 765 1125", "to_the_nearest_spectators_Å": ["H1–O(l) 2.76", "H1–O(l) 2.78", "H1–O(l) 4.61"], "structure_Å": "H1 0.00 0.00 1.05; Ru(s) -1.31 -0.73 -0.08; Ru(s) 0.14 1.60 0.03; Ru(s) 1.44 -0.66 0.03; O(l) 1.45 -2.35 1.14; O(l) -1.32 2.45 1.14; O(l) -3.99 -2.29 1.13"}, "run_times": ["a search for a fragment's layers with the learned potential PET-MAD (82 atoms): 707 s on 16 vCPUs (AMD EPYC).", "anneals by molecular dynamics, and relaxations with a learned potential, and not DFT (68 atoms): 100 s on one shared H100.", "relaxations with a learned potential, and not DFT, 2 runs (68 to 69 atoms): 1 s each on one shared H100.", "rev-vdW-DF2 relaxation of a slab in our DFT code, 8 runs (68 to 69 atoms): 27 to 109 s each on 16 vCPUs (AMD EPYC, Intel Xeon).", "rev-vdW-DF2 single point on a slab in our DFT code, with a search for lower electronic states, 4 runs (68 to 69 atoms): 25 to 341 s each on 16 vCPUs (AMD EPYC, Intel Xeon).", "a search for a fragment's poses with the learned potential PET-MAD (65 atoms): 41 s on 16 vCPUs (AMD EPYC).", "a search for a fragment's poses among spectators with the learned potential PET-MAD (69 atoms): 82 s on 16 vCPUs (Intel Xeon).", "r²SCAN+rVV10 single point on a slab in our DFT code, with a search for lower electronic states, 2 runs (68 to 69 atoms): 87 to 168 s each on 16 vCPUs (AMD EPYC, Intel Xeon).", "optB88-vdW single point on a slab in our DFT code, with a search for lower electronic states, 2 runs (68 to 69 atoms): 34 to 47 s each on 16 vCPUs (AMD EPYC, Intel Xeon).", "RPBE single point on a slab in our DFT code, with a search for lower electronic states, 2 runs (68 to 69 atoms): 41 to 77 s each on 16 vCPUs (Intel Xeon).", "rev-vdW-DF2 force constants of an adsorbate by finite differences in our DFT code (69 atoms): 93 s on 16 vCPUs (Intel Xeon)."]}